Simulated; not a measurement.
{"film": "amorphous Ga–Zn oxide (Ga:Zn = 1:2)", "defect": "one added H", "method": "Plane-wave PAW DFT in VASP 6.6.1, with the potentials In_d, Ga_d_GW, Zn, O and H, at 450 eV, in a periodic amorphous cell of about 72 metal atoms, made self-consistent at the one k-point (¼, ¼, ¼). Each run begins with a rough one in PBEsol, which in a charged cell gives a BRMIX warning, as it starts from neutral atoms. Every run is a single point at a structure that r²SCAN relaxed in our DFT code, in a cell that a learned potential had quenched. A defect's structure is a minimum from a search about one site. It needn't be the lowest there, nor its charge the stable one. The cell has one defect for about 100 O, and a uniform background cancels any charge. Its O are matched to the perfect film's by the least movement, which also names any vacant site, and a distance from the defect is from the nearest of that site and its H. r²SCAN and LAK are meta-GGAs, and HSE06 is a screened hybrid. A quadrupole coupling, as NMR sees it, is C_Q = eQV_zz/h, where V_zz is the largest principal value in size of the electric field gradient at the nucleus, with the atoms at rest and no spin. η is that tensor's asymmetry, from 0 to 1, and near 1 the sign of C_Q means little. Q is 2.85783 for ²H, −25.58 for ¹⁷O, 772 for ¹¹⁵In, 107 for ⁷¹Ga and 122 for ⁶⁷Zn, in mb (Pyykkö, Mol. Phys. 116, 1328, 2018), the last good to 8%. The cores are frozen, so their polarisation is left out. The atoms described are any H, any hydroxyl's O, the nearest metal to any H on metal and, where electrons are trapped, the nearby metal or pair of metals whose spheres gain most s electrons in r²SCAN. Beside an H, those must also match the metals that hold the electrons in our DFT code. If that leaves no O or no metal, the most changed one is added, which is that within 4 Å whose 1s level the defect moves most, up or down. In, Ga and Zn count as bonded to O within 2.65, 2.35 and 2.5 Å, and to H within 2.45, 2.2 and 2.25, and H to O within 1.3.", "film's_making": "The film is modelled by 7 cubic, periodic and stoichiometric cells of 156 atoms, with no surface and no hydrogen of their own. A learned potential cooled each from a melt, at 30 K/ps from 1,900 to 700 K, at no pressure. Most compositions were cooled more slowly, but those like this one then tend to crystallise. 1 more of this film's cells was dropped for beginning to crystallise. r²SCAN relaxed the cells to zero pressure, though a cube keeps a shear stress of about 1 GPa, and aged them: it put a vacancy (neutral, and +2) or a proton at each O, or a hydride beside each metal atom, relaxed, undid that and relaxed again, and kept any form that was over 0.04 eV lower with no O–O or metal–metal bond. A wider search can still find lower ones. A sputtered or ALD film isn't made so, and its structure may differ.", "known_errors": "Against PySCF's r²SCAN with all electrons in 11 small molecules, the gradients at In, Ga and Zn were on average 10 to 12% too small with the usual potentials, and 2 to 4% with semicore ones, which free the next s and p shells. With either they were about 4% too small at O, and 3% too large at H. In four cells of amorphous InGaZnO₄, semicore potentials raised In's by 10%, Ga's by 9% and Zn's by 4%. No value here is corrected for that. In five defects' cells with the usual potentials, a cutoff of 600 eV or four k-points moved an element's in r²SCAN by under 1% on average. No larger cell was tried, and no second code has repeated a film.", "lab_check": "Against seven measured couplings of Zn, Ga and O in crystalline oxides and hydroxides, r²SCAN's median miss was 20%, which misses our bar of 15%, LAK's 20% and HSE06's 18%. r²SCAN's were 20 to 26% too small at three Ga, 43% at the one Zn, and up to 17% too large at three O. With semicore potentials, which we tried afterwards, its median miss was 18%. We found none at In or H, or in a film.", "series": "Quadrupole couplings: added H atoms in amorphous Ga–Zn oxide (Ga:Zn = 1:2)", "cell": {"name": "cell 5, site 126", "atoms_with_no_defect": "Ga24 Zn48 O84", "side_Å": 12.67, "film's_density_g/cm³": 5.14}, "charge": "−1", "hydrogen_is": "a hydroxyl", "atoms_within_4_Å_of_the_defect_or_described_below,_by_their_numbers_in_this_cell,_xyz_in_Å": "H 156: 0.00 0.00 0.00; O 127: -0.68 -0.70 -0.23; O 126: 1.20 1.01 0.68; Zn 26: -2.26 0.16 0.75; Zn 70: 1.56 -0.69 1.67; Zn 62: -0.14 -1.33 -2.05; Zn 67: -0.54 -2.61 0.44; O 147: -1.48 1.80 1.44; Ga 8: 2.73 1.02 -0.33; Zn 60: 0.31 2.63 1.30; O 89: -1.46 2.11 -1.63; O 110: 1.39 -2.63 1.04; O 140: 1.76 -1.95 -1.89; O 118: 0.44 -0.61 3.25; O 108: 3.23 -0.65 0.60; O 148: -0.16 -0.01 -3.35; Zn 50: -1.09 0.70 3.14; O 128: 1.88 2.48 -1.56; Ga 10: 0.13 3.04 -1.74; Zn 51: -2.10 2.99 0.00; O 131: -0.44 -3.25 -1.62; O 73: -2.64 -0.35 2.62; O 129: -3.74 -0.48 -0.20; Zn 54: -1.82 1.00 -3.17; Zn 58: 2.84 -2.51 -0.27; O 107: 3.35 0.42 -2.07; Zn 25: -1.46 -4.37 1.69", "about_this_form": ["In r²SCAN this form's highest filled level lies over the conduction edge or within 0.3 eV of it, so in a larger cell the band may take its electrons.", "Its H is bonded as at charge +1, and metals nearby trap the two further electrons. Except in Ga-rich films with no In, such forms nearly always lie over their site's form at +1 in HSE06, even with the Fermi level at the conduction edge.", "The film doesn't go back once this defect is undone, so its changes include a lasting rearrangement."], "nuclei": [{"nucleus": "²H of atom 156", "is": "a hydroxyl's H", "neighbours_(and_how_many_O_each_metal_has)": "nearest O at 0.998 and 1.71 Å; its O has Zn at 2.00 Å (4 O), Zn at 2.03 Å (3 O), Zn at 2.05 Å (4 O)", "C_Q_MHz": {"r²SCAN": 0.197, "LAK": 0.195, "HSE06": 0.197}, "η": {"r²SCAN": 0.03, "LAK": 0.03, "HSE06": 0.03}}, {"nucleus": "¹⁷O of atom 127", "is": "a hydroxyl's O", "neighbours_(and_how_many_O_each_metal_has)": "Zn at 2.00 Å (4 O), Zn at 2.03 Å (3 O), Zn at 2.05 Å (4 O); H at 0.998 Å", "from_the_defect_Å": 1.0, "in_the_perfect_film": "Zn at 1.94 Å (4 O), Zn at 1.94 Å (4 O), Zn at 1.97 Å (4 O), Zn at 2.03 Å (4 O)", "moved_from_there_Å": 0.79, "in_the_perfect_film_in_r²SCAN": {"C_Q_MHz": 1.33, "η": 0.51}, "C_Q_MHz": {"r²SCAN": -4.65, "LAK": -4.94, "HSE06": -4.74}, "η": {"r²SCAN": 0.63, "LAK": 0.55, "HSE06": 0.64}}, {"nucleus": "⁶⁷Zn of atom 67", "is": "a metal with a share of the trapped electrons", "neighbours": "O at 2.02, 2.03 and 2.16 Å; nearest metal Zn at 2.34 Å", "from_the_defect_Å": 2.7, "in_the_perfect_film": "O at 1.94, 1.95, 1.97 and 2.05 Å; nearest metal Zn at 2.74 Å", "moved_from_there_Å": 0.58, "s_electrons_gained_in_r²SCAN": 0.1, "in_the_perfect_film_in_r²SCAN": {"C_Q_MHz": 28.8, "η": 0.37}, "C_Q_MHz": {"r²SCAN": -20.6, "LAK": -21.3, "HSE06": -22.1}, "η": {"r²SCAN": 0.7, "LAK": 0.68, "HSE06": 0.68}}, {"nucleus": "⁶⁷Zn of atom 25", "is": "a metal with a share of the trapped electrons", "neighbours": "O at 1.91, 2.05 and 2.31 Å; nearest metal Zn at 2.34 Å", "from_the_defect_Å": 4.9, "in_the_perfect_film": "O at 1.86, 1.90 and 1.93 Å; nearest metal Zn at 2.91 Å", "moved_from_there_Å": 0.68, "s_electrons_gained_in_r²SCAN": 0.06, "in_the_perfect_film_in_r²SCAN": {"C_Q_MHz": 56.6, "η": 0.17}, "C_Q_MHz": {"r²SCAN": -29.2, "LAK": -29.8, "HSE06": -30.7}, "η": {"r²SCAN": 0.96, "LAK": 0.95, "HSE06": 0.93}}], "other_atoms_within_4_Å": {"columns": "the atom (and its neighbours), its distance from the defect in Å, C_Q in MHz in the perfect film in r²SCAN, the same here in r²SCAN, LAK and HSE06, and η here in r²SCAN", "rows": ["O 126 (GaZn2) 1.71 4.35 3.18 2.89 3.37 0.35", "Zn 26 (4 O) 2.39 -19.3 -26.0 -26.2 -27.1 0.91", "Zn 70 (4 O) 2.39 35.3 37.6 38.3 37.8 0.38", "Zn 62 (4 O) 2.45 33.6 -26.1 -26.2 -27.4 0.66", "O 147 (Zn4) 2.74 4.67 4.57 4.26 4.71 0.29", "Ga 8 (5 O) 2.94 -23.6 -19.4 -19.5 -20.3 0.29", "Zn 60 (4 O) 2.95 -14.1 -11.5 -11.7 -11.7 0.97", "O 89 (GaZn2) 3.04 5.33 5.45 5.03 5.64 0.18", "O 110 (Zn4) 3.15 2.61 -2.98 -2.87 -3.11 0.59", "O 140 (Ga2Zn2) 3.23 1.80 -2.09 -1.97 -2.23 0.97", "O 118 (Zn4) 3.34 1.78 -1.20 -1.14 -1.22 0.83", "O 108 (GaZn3) 3.35 -2.09 -2.45 -2.36 -2.54 0.56", "O 148 (GaZn2) 3.36 4.81 5.07 4.61 5.29 0.64", "Zn 50 (4 O) 3.40 14.3 14.2 14.5 14.5 0.60", "O 128 (Ga3) 3.48 4.82 4.82 4.40 5.02 0.68", "Ga 10 (4 O) 3.51 15.2 15.6 15.6 16.3 0.87", "Zn 51 (4 O) 3.65 32.2 30.1 30.4 30.5 0.61", "O 131 (Ga2Zn2) 3.65 1.99 2.74 2.55 2.89 0.15", "O 73 (GaZn2) 3.73 -4.52 -4.43 -4.16 -4.64 0.88", "O 129 (GaZn2, was GaZn3) 3.77 -2.69 3.41 3.19 3.55 0.48", "Zn 54 (4 O) 3.79 -11.0 -10.5 -10.6 -10.8 0.84", "Zn 58 (5 O) 3.80 -15.3 13.7 14.0 13.7 0.31", "O 107 (Ga3) 3.96 4.24 4.54 4.24 4.73 0.45"]}, "run_times": ["r²SCAN ground state, with core levels and field gradients, in VASP, 2 runs (156 to 157 atoms): 498 to 606 s each on 16 vCPUs (AMD EPYC).", "LAK ground state, with core levels and field gradients, in VASP (157 atoms): 494 s on 16 vCPUs (Intel Xeon).", "HSE06 ground state, with core levels and field gradients, in VASP (157 atoms): 2,755 s on 16 vCPUs (Intel Xeon)."]}